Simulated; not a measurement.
{"formula": "C5H8NO4Tl", "space_group": "P2_1", "property": "orbital make-up of the electronic states", "method": {"name": "r²SCAN+rVV10, with Löwdin's projections of the states", "program": "our DFT code", "known_error": "In our tests on 61 crystals, our DFT code and VASP agreed within 0.05 eV on a centre and 1 point on a share nine times in ten, but another choice of orbitals often changes a share by 10 to 60% of itself, and typically moves a centre by 0.1 eV, or by 0.3 for an early metal's d and 0.7 for a metal's p."}, "notes": ["Our DFT code projects the states on free atoms' orbitals, made orthogonal by Löwdin's method, and our own script averages over energy, so counts and shares are approximate.", "A shell's centre is the mean energy of the middle 80% of its filled states, over all its element's atoms, and its marks are the means around their 10% and 90% points. Its count includes its share of the bonds, so a formally empty shell has one too.", "What a shell has below the lowest energy that is counted, as in the 2s bands of N, O and F, is left out, so its count can be short.", "Energies are from the valence-band top, and states are counted down to −12 eV, or −17 for Tl 6s. A shell may have gaps between its marks, so its centre is a mean and needn't be a level. Weight in a distant band can pull a mark far out, and the centre too.", "The shares of the highest filled and the lowest empty state are means over any states that are degenerate with them. Those within 0.3 eV can differ, since a flatter band nearby can outweigh that state.", "The rest of the states lies in shells that aren't named, such as most elements' outer s, or in no orbital, as between the atoms.", "These states are calculated without spin–orbit coupling, which would split Tl 6p.", "The remaining notes are on the crystal's structure and ground state.", "The gap in r²SCAN+rVV10 is typically 20 to 30% too narrow, by our tests.", "With spin–orbit coupling a gap in r²SCAN+rVV10 is usually too narrow, so it needn't be nearer the real one than the gap without."], "caution": "The crystal's structure or ground state is in some doubt; see the notes after the results.", "values": {"filled_shells": {"Tl 6s": {"electrons_per_atom": 1.9, "centre_eV": -2.63, "lower_mark_eV": -5.5, "upper_mark_eV": -0.2}, "Tl 6p": {"electrons_per_atom": 0.6, "centre_eV": -2.86, "lower_mark_eV": -7.2, "upper_mark_eV": -0.3}, "C 2p": {"electrons_per_atom": 2.5, "centre_eV": -5.64, "lower_mark_eV": -9.2, "upper_mark_eV": -2.8}, "O 2p": {"electrons_per_atom": 4.7, "centre_eV": -3.34, "lower_mark_eV": -7.2, "upper_mark_eV": -0.9}, "N 2p": {"electrons_per_atom": 3.9, "centre_eV": -7.8, "lower_mark_eV": -9.6, "upper_mark_eV": -4.4}, "H 1s": {"electrons_per_atom": 0.6, "centre_eV": -6.19, "lower_mark_eV": -9.9, "upper_mark_eV": -3.2}}, "shares_within_0.3_eV_of_the_valence_band_top_percent": {"O 2p": 57, "Tl 6s": 27, "C 2p": 7, "Tl 6p": 6, "H 1s": 1, "the rest": 2}, "shares_within_0.3_eV_of_the_conduction_band_bottom_percent": {"Tl 6p": 55, "C 2p": 23, "O 2p": 9, "H 1s": 5, "Tl 6s": 1, "the rest": 8}, "shares_of_the_highest_filled_state_percent": {"O 2p": 52, "Tl 6s": 36, "Tl 6p": 6, "C 2p": 4, "the rest": 1}, "shares_of_the_lowest_empty_state_percent": {"Tl 6p": 53, "C 2p": 27, "O 2p": 8, "H 1s": 5, "Tl 6s": 1, "the rest": 6}}, "structure": {"cell": {"a": 9.367, "b": 5.289, "c": 15.175, "beta": 104.97}, "sites": [["Tl", "2a", 0.1764, -0.0088, 0.0808], ["Tl", "2a", 0.3138, 0.5004, 0.9097], ["C", "2a", 0.0057, 0.4873, 0.2265], ["C", "2a", 0.0121, 0.7448, 0.2719], ["C", "2a", 0.0485, 0.9915, 0.8767], ["C", "2a", 0.0674, 0.7286, 0.3754], ["C", "2a", 0.226, 0.6287, 0.4045], ["C", "2a", 0.2895, 0.6764, 0.6245], ["C", "2a", 0.4395, 0.8018, 0.6322], ["C", "2a", 0.4509, 0.9975, 0.7877], ["C", "2a", 0.473, 0.3322, 0.2686], ["C", "2a", 0.4753, 0.4975, 0.1104], ["O", "2a", 0.0581, 0.7814, 0.9175], ["O", "2a", 0.0816, 0.1994, 0.9175], ["O", "2a", 0.1742, 0.8061, 0.5916], ["O", "2a", 0.2474, 0.3961, 0.4134], ["O", "2a", 0.2889, 0.455, 0.6528], ["O", "2a", 0.3264, 0.795, 0.4145], ["O", "2a", 0.3378, 0.457, 0.0838], ["O", "2a", 0.4441, 0.0444, 0.9427], ["N", "2a", 0.0648, 0.9827, 0.4166], ["N", "2a", 0.419, 0.0479, 0.5833], ["H", "2a", 0.0059, 0.1061, 0.5986], ["H", "2a", 0.0399, 0.5637, 0.5971], ["H", "2a", 0.0669, 0.8589, 0.7482], ["H", "2a", 0.0836, 0.8729, 0.2459], ["H", "2a", 0.0983, 0.3292, 0.7443], ["H", "2a", 0.1043, 0.9614, 0.4866], ["H", "2a", 0.1141, 0.3952, 0.2433], ["H", "2a", 0.1343, 0.1127, 0.3976], ["H", "2a", 0.3354, 0.9415, 0.7784], ["H", "2a", 0.3671, 0.0156, 0.5158], ["H", "2a", 0.3578, 0.1764, 0.6098], ["H", "2a", 0.3635, 0.407, 0.2667], ["H", "2a", 0.4468, 0.1953, 0.7652], ["H", "2a", 0.4562, 0.142, 0.2395], ["H", "2a", 0.4787, 0.6345, 0.4148], ["H", "2a", 0.5033, 0.6813, 0.598]], "relaxed_in": "r²SCAN+rVV10", "starting_structure": "a measured one from the Crystallography Open Database"}, "ground_state": {"method": "r²SCAN+rVV10", "program": "our DFT code", "energy_above_hull_meV_per_atom": 94, "magnetic_order": "none"}, "notes_on_the_results": {"notes": ["The remaining notes are on the crystal's structure and ground state.", "The ground state's band edges weren't searched for again with spin–orbit coupling, so its gap with that may be too wide."]}, "run_times": {"this_property": ["Our DFT code, r²SCAN+rVV10 single point with density of states (76 atoms, 45 k-points, 264-point k-mesh for the density of states): 4.8 min on 16 vCPUs (AMD EPYC)."]}}